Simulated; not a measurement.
{"formula": "MnTeBr", "space_group": "Pmmn", "property": "relaxed structure and formation energy", "method": {"name": "r²SCAN+rVV10", "program": "dft", "known_error": "On layered crystals in our tests, it missed measured formation enthalpies by 0.08 eV per atom and volumes by 1.9% on average. Its competing phases and elements may have used any of our builds. Put on one zero, their energies agreed within 0.13 meV per atom in nine of ten, but about one magnetic run in fifty ended in another state."}, "notes": ["The values with spin–orbit coupling rest on a further run, with no atom moved and the spins started along c. All the others leave it out.", "The hull is built from a list of measured and predicted phases of these elements, in the same method. Most of those were relaxed by a learned potential and then loosely by DFT, which in a few left the potential's cell as it was.", "In our tests the cohesive energies of 22 transition metals missed by 0.4 eV per atom on average, and a compound carries its elements' errors in proportion.", "The states at the Fermi level are averaged over about 0.1 eV.", "Our list of phases has no other structure of this formula, so none was compared.", "Without a U, r²SCAN+rVV10 can turn an insulating oxide or halide with moments into a metal.", "r²SCAN+rVV10 can give a metal moments that are too large, or that the real one lacks, and can choose the wrong order.", "r²SCAN's large moments on Mn made several metals' volumes over 5% too large in our tests."], "caution": "Some of these results are doubtful; see the notes after them.", "values": {"formation_energy_eV_per_atom": -0.71, "energy_above_hull_meV_per_atom": 105, "cohesive_energy_eV_per_atom": 3.19, "band_gap_eV": 0.0, "states_at_fermi_level_per_eV_per_atom": 0.44, "unenhanced_sommerfeld_coefficient_mJ_per_K2_per_mol_of_atoms": 1.03, "density_g_per_cm3": 5.43, "volume_Å3_per_atom": 26.74, "magnetic_order": "ferromagnetic", "kind_of_order_is_decided_in_this_method": true, "net_moment_μB_per_formula_unit": 4.05, "formation_energy_with_spin_orbit_eV_per_atom": -0.707, "band_gap_with_spin_orbit_eV": 0.0, "states_at_fermi_level_with_spin_orbit_per_eV_per_atom": 0.43, "dimensions_of_bonding": 2, "is_polar": false, "nearest_neighbours_Å": {"Mn–Br": 2.54, "Mn–Te": 2.77}, "neighbours": {"Mn": "2 Br at 2.54 Å and 4 Te (2 at 2.77 and 2 at 2.86 Å) [MnBr₂Te₄ octahedron, angles 84 to 95°]", "Te": "4 Mn (2 at 2.77 and 2 at 2.86 Å)", "Br": "2 Mn at 2.54 Å (94° apart)"}, "shortest_distances_of_other_pairs_Å": {"Mn–Mn": 3.7}, "lowest_mixture_of_other_formulas": [{"formula": "MnBr2", "space_group": "P-3m1", "share_of_atoms": 0.5, "formation_energy_eV_per_atom": -1.219, "structure_is_from": "the Materials Project"}, {"formula": "MnTe2", "space_group": "P-3m1", "share_of_atoms": 0.5, "formation_energy_eV_per_atom": -0.41, "structure_is_by_analogy": true}], "energy_above_that_mixture_meV_per_atom": 105}, "structure": {"origin_choice": 2, "cell": {"a": 3.696, "b": 5.673, "c": 7.653}, "sites": [["Mn", "2a", 0.25, 0.25, 0.158], ["Te", "2b", 0.25, 0.75, 0.112], ["Br", "2b", 0.25, 0.75, 0.6152]], "relaxed_in": "r²SCAN+rVV10", "before_relaxation": {"source": "a guess, made by putting other elements into a structure that a learned potential had relaxed, and scaling its cell", "space_group": "Pmmn", "origin_choice": 2, "cell": {"a": 4.124, "b": 4.5, "c": 10.379}, "sites": [["Mn", "2a", 0.25, 0.25, 0.1002], ["Te", "2b", 0.25, 0.75, 0.0468], ["Br", "2b", 0.25, 0.75, 0.684]]}}, "notes_on_the_results": {"notes": ["DFT reaches this structure both by itself and after a learned potential has taken the relaxation's first steps. No distortion of lower symmetry was looked for, except any that an order of spins or orbitals brings, so the crystal may be unstable against one.", "The crystal's relaxation moved far from the starting structure.", "Through its 4 Te and 2 Br, Mn shares edges with 6 Mn, and corners with 2 Mn (Mn–Te–Mn 166°).", "The strongest bonds, judged by their lengths, form layers, and the shortest contact between those is Br–Br at 3.82 Å.", "The formation energy is relative to antiferromagnetic δ-Mn (lower in r²SCAN+rVV10 than its usual form), trigonal Te and solid Br₂.", "The MnTe₂ in the mixture lies 5 meV per atom below a measured form, which is in space group Pa-3 (COD 1011352)."]}, "run_times": {"relaxation_and_ground_state": ["The learned potential PET-OMat, first guess at the structure, which DFT may not use (6 atoms): 11 s on 4 vCPUs (AMD EPYC).", "r²SCAN+rVV10 single point, 11 runs (spin-polarised): from 11 s (6 atoms, 60 k-points) to 26 s (6 atoms, 280 k-points, light settings) on 4 vCPUs (Intel Xeon), summing to 3.8 min.", "r²SCAN+rVV10 single point, 11 runs (spin-polarised, light settings): from 3 s (12 atoms, 140 k-points) to 42 s (24 atoms, 80 k-points) on 16 vCPUs, summing to 2.8 min.", "r²SCAN+rVV10 relaxation, 15 runs (spin-polarised): from 8 s (6 atoms, 96 k-points, 2 steps) to 3.5 min (24 atoms, 64 k-points, 9 steps) on 16 vCPUs, summing to 11 min.", "r²SCAN+rVV10 single point with band energies, 2 runs (6 atoms, 560 k-points, spin-polarised): 5 s (bands at 8 k-points) and 7 s (bands at 244 k-points) on 16 vCPUs (AMD EPYC).", "r²SCAN+rVV10 single point with density of states (6 atoms, 128 k-points, 1,024-point k-mesh for the density of states, spin-polarised): 18 s on 16 vCPUs (Intel Xeon).", "r²SCAN+rVV10+SOC single point with density of states (6 atoms, 128 k-points, 1,024-point k-mesh for the density of states): 29 s on 16 vCPUs (Intel Xeon).", "Together these used 4.2 vCPU-hours."]}}